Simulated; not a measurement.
{"material": "amorphous SiO₂/largely crystalline HfO₂ with an oxide layer of 75% Tb and 25% Ti", "family": "dipole layers between amorphous silica and largely crystalline hafnia", "design": {"dopant": "Ti", "codopant": "Tb", "share": 75}, "added_cations_1e14_per_cm2": {"Tb": 5.44, "Ti": 1.81}, "method": "Learned potentials made this structure. NEP89 quenched the two films, and PET-MAD relaxed them, and then, with every mass set to 25 u, melted the middle of the stack at 5000 K, held it at 3200 K for 4.5 ps, cooled it to 1400 K in 9 ps and then to 100 K, and relaxed it. r²SCAN in our DFT code at 500 eV (PAW, Γ point, dipole correction) then relaxed it for up to 12 steps, towards 0.12 eV/Å. Atoms tagged 0 stayed where the potentials put them, and those tagged 2 moved as one body. The undoped stacks' and crystalline oxides' values were calculated beforehand in our DFT code, with the same PAW files. A threshold shift is the vacuum step of a blank, which is the same stack with a layer of HfO₂, less this stack's. The learned potential is poor for open 4f shells, so it melted Y in place of Tb, and only the DFT relaxation tells the two apart. There Tb is trivalent, with its 4f electrons held in the core, so their levels are left out of the gap.", "check_against_measurements": "This method missed its check: for six elements, differences between mean shifts were 0.32 V off, where 0.25 was allowed and predicting no change gives 0.44. That supports a large change's direction, and not its size. The other quantities are unchecked. No measured shift was compared for Tb. Measured with Ti alone, in other stacks: about +0.25 V for 1 nm of its oxide (Maeng et al., Applied Physics Letters 96, 082905, 2010).", "limits": "There is no silicon channel, gate metal or fixed charge, and the layer was put at the interface by hand. The potentials have no explicit long-range electrostatics. PET-MAD's energies favour large dipoles more than r²SCAN's do, so it probably exaggerates differences between layers. The slab's free faces can set its gap. The melt's height is fixed by an assumed volume for each oxide, which the added thickness mostly repeats.", "note": "This is one small glass. Its step scatters from glass to glass by 0.6 to 1.2 V, depending on the layer, so only the mean of many is a prediction. A state's shares are as our DFT code divides it among the atoms, and another division would give other shares.", "caution": "Some of these results are doubtful; see the notes after them.", "zero_of_the_shifts": "The blank only adds HfO₂ to HfO₂, which should shift nothing, yet its vacuum step lies 0.26 ± 0.05 V from that of the stack with no layer, for an unknown cause. So the zero of these shifts is unsure by about that much, and those from the blank were mostly more negative than the measured ones. This layer's mean shift is negative from the blank and positive from the stack with no layer, so the calculation doesn't show which way it moves a threshold.", "threshold_shift_of_all_cells_V": {"mean": -0.257, "standard_error": 0.068, "cells": 128, "mean_from_the_stack_with_no_layer": 0.008}, "r2SCAN": {"vacuum_step_hafnia_less_silica_eV": 0.315, "slab_gap_eV": 3.025, "highest_filled_state_shares": {"Si": 0.0, "O": 0.95, "Hf": 0.03, "Ti": 0.0, "Tb": 0.01}, "lowest_empty_state_shares": {"Si": 0.01, "O": 0.2, "Hf": 0.01, "Ti": 0.76, "Tb": 0.02}, "threshold_shift_V": -0.712, "largest_force_left_eV_per_angstrom": 0.066, "dopants": {"Tb": {"effective_coordination_number": 5.9, "oxygen_bond_angstrom": 2.314, "share_of_its_oxygens_on_Si": 0.48, "share_of_its_oxygens_on_Hf": 0.61}, "Ti": {"effective_coordination_number": 4.05, "oxygen_bond_angstrom": 1.863, "share_of_its_oxygens_on_Si": 0.14, "share_of_its_oxygens_on_Hf": 0.71}}, "Si_O_Si_bridges": 41, "oxygens_on_one_Si": 14, "O_O_bonds": 0}, "structure_from_the_learned_potentials": {"cell_angstrom": [10.5, 10.5, 30.0], "elements": "Si O O Si Si Si Si O O Si Si O Si O O O O O O Si O O Si O O O O Si O Si O Si O O O O O O Si O O O Si O Si O Si Si O Si O Si Si O O Si O O O O O O O Si O Si O O O O O O O O O O Hf O O O O O O Hf Hf O Hf Hf Hf Hf O Hf O O Hf Hf Hf O O O O O O Hf Hf O O O O O O O Hf O O Hf O O O O O Hf O Hf O O O O O O O Hf O Hf O Hf Hf O O O Hf O Hf Hf Ti O O O O Tb Tb Tb O Ti O O O O Tb O O Tb O O Tb", "tags": "111001111100101010001101100110101000101010111000011100101001101101110101111211211211111112111211211121221121112122111221211122121221121121112211111111111111111111111", "positions_angstrom": [[2.241, 9.916, 12.952], [4.24, 4.82, 10.382], [3.836, 9.775, 12.297], [3.596, 3.694, 6.617], [5.059, 10.08, 8.437], [9.034, 4.563, 14.498], [2.136, 4.982, 12.974], [8.26, 7.319, 12.121], [9.048, 10.329, 12.392], [7.69, 7.051, 15.498], [6.963, 6.134, 8.204], [6.933, 4.547, 8.495], [10.299, 9.986, 11.26], [4.485, 0.013, 5.227], [10.31, 3.658, 14.88], [4.47, 0.942, 7.741], [4.347, 9.712, 9.807], [0.477, 1.61, 7.884], [4.698, 9.013, 7.289], [1.615, 8.083, 7.076], [2.686, 0.609, 13.973], [10.285, 5.749, 9.386], [4.222, 6.594, 6.57], [8.952, 4.768, 12.891], [7.764, 3.851, 10.71], [10.227, 4.294, 7.226], [6.672, 10.283, 8.604], [4.496, 8.837, 11.127], [8.144, 0.966, 14.861], [5.058, 1.201, 6.224], [8.454, 2.282, 12.63], [3.952, 9.093, 5.826], [10.263, 3.503, 11.033], [4.401, 7.62, 5.289], [2.312, 8.982, 5.867], [0.42, 6.954, 7.004], [5.437, 3.335, 13.887], [8.428, 6.353, 7.502], [4.25, 3.33, 9.71], [5.656, 6.439, 7.312], [0.04, 8.43, 11.252], [4.059, 3.789, 8.165], [8.017, 0.847, 13.189], [3.442, 2.384, 10.717], [7.146, 3.243, 9.362], [4.502, 2.638, 5.773], [7.608, 0.792, 7.705], [0.862, 3.185, 7.701], [8.03, 2.126, 8.576], [6.976, 7.211, 11.254], [7.655, 6.909, 17.089], [0.628, 4.635, 10.25], [9.959, 5.845, 7.743], [2.048, 3.235, 6.601], [10.023, 0.081, 9.761], [10.395, 0.1, 8.138], [6.943, 7.001, 9.618], [1.39, 3.783, 9.128], [3.802, 5.15, 5.969], [3.839, 7.372, 10.968], [1.895, 8.465, 13.465], [8.996, 0.065, 7.276], [3.728, 5.559, 12.913], [4.431, 5.938, 11.473], [0.916, 9.347, 7.877], [8.867, 3.571, 11.807], [5.728, 2.612, 9.776], [6.032, 8.587, 11.623], [6.688, 1.162, 6.389], [1.533, 5.283, 11.451], [2.917, 7.122, 7.485], [5.985, 6.047, 11.868], [4.035, 2.765, 20.472], [1.826, 8.44, 17.765], [1.218, 0.828, 20.227], [6.625, 0.226, 24.773], [8.038, 1.078, 19.04], [6.477, 8.377, 20.73], [8.555, 6.003, 23.133], [0.455, 5.988, 19.76], [9.216, 10.001, 19.962], [9.819, 3.962, 22.392], [3.695, 0.214, 20.706], [0.76, 4.423, 18.402], [3.848, 0.035, 16.536], [7.414, 2.267, 17.325], [2.882, 1.639, 19.192], [2.236, 7.268, 19.418], [0.023, 2.331, 21.364], [5.153, 5.803, 23.643], [9.04, 7.573, 20.953], [5.493, 2.19, 21.785], [0.797, 2.855, 17.124], [3.466, 9.394, 23.601], [5.408, 9.942, 19.857], [10.249, 5.94, 21.77], [7.492, 7.581, 22.427], [1.394, 3.384, 20.038], [7.273, 6.283, 19.471], [2.081, 5.821, 17.61], [6.538, 4.804, 24.617], [0.032, 8.448, 15.122], [0.258, 7.504, 22.897], [5.385, 9.845, 23.583], [9.416, 2.485, 16.42], [4.489, 0.555, 18.329], [7.299, 2.669, 22.683], [6.015, 6.097, 21.872], [9.523, 0.713, 17.568], [7.024, 9.723, 18.56], [1.877, 2.466, 22.518], [4.403, 8.243, 19.07], [2.63, 0.538, 22.346], [5.951, 7.873, 23.753], [1.272, 5.903, 13.964], [8.165, 8.11, 19.05], [3.362, 7.628, 21.24], [6.271, 0.258, 21.966], [4.511, 4.09, 22.62], [6.327, 1.511, 19.961], [3.399, 6.534, 24.145], [2.861, 4.128, 21.488], [2.05, 0.541, 17.584], [9.413, 9.842, 15.859], [8.434, 9.26, 23.044], [9.778, 0.794, 22.488], [5.499, 4.087, 16.341], [8.79, 2.39, 24.722], [6.398, 0.583, 13.08], [1.726, 5.629, 22.11], [4.346, 1.28, 23.169], [0.569, 9.888, 18.633], [0.096, 0.913, 15.332], [8.068, 0.918, 23.604], [0.95, 8.624, 20.189], [10.085, 9.291, 21.783], [8.192, 4.045, 23.818], [9.148, 2.431, 19.948], [3.89, 8.802, 15.482], [5.789, 0.141, 15.804], [2.349, 7.662, 22.901], [1.344, 9.593, 22.649], [5.247, 6.666, 20.053], [6.152, 2.152, 15.588], [3.797, 4.88, 17.469], [4.039, 1.884, 15.711], [7.87, 3.755, 15.303], [5.225, 5.619, 18.263], [3.185, 3.307, 17.953], [5.74, 9.158, 14.222], [7.265, 4.819, 17.826], [1.757, 2.296, 15.212], [9.379, 4.3, 17.69], [5.125, 4.989, 14.745], [7.789, 8.62, 15.04], [1.194, 0.124, 11.917], [8.95, 6.152, 14.926], [3.606, 5.519, 15.583], [2.058, 7.487, 15.601], [2.4, 3.43, 13.364], [9.588, 8.727, 17.678], [4.083, 1.943, 12.679], [3.414, 5.497, 19.925], [6.268, 6.528, 14.815], [10.246, 7.389, 13.06]]}, "structure_after_r2SCAN": {"cell_angstrom": [10.5, 10.5, 30.0], "elements": "Si O O Si Si Si Si O O Si Si O Si O O O O O O Si O O Si O O O O Si O Si O Si O O O O O O Si O O O Si O Si O Si Si O Si O Si Si O O Si O O O O O O O Si O Si O O O O O O O O O O Hf O O O O O O Hf Hf O Hf Hf Hf Hf O Hf O O Hf Hf Hf O O O O O O Hf Hf O O O O O O O Hf O O Hf O O O O O Hf O Hf O O O O O O O Hf O Hf O Hf Hf O O O Hf O Hf Hf Ti O O O O Tb Tb Tb O Ti O O O O Tb O O Tb O O Tb", "tags": "111001111100101010001101100110101000101010111000011100101001101101110101111211211211111112111211211121221121112122111221211122121221121121112211111111111111111111111", "positions_angstrom": [[2.099, 9.685, 12.935], [4.074, 4.739, 10.369], [3.685, 9.714, 12.238], [3.596, 3.694, 6.617], [5.059, 10.08, 8.437], [8.997, 4.444, 14.416], [2.016, 4.827, 12.966], [8.094, 7.24, 12.148], [8.862, 10.229, 12.228], [7.552, 6.876, 15.356], [6.963, 6.134, 8.204], [6.933, 4.547, 8.495], [10.175, 9.89, 11.204], [4.485, 0.013, 5.227], [10.259, 3.561, 14.866], [4.47, 0.942, 7.741], [4.302, 9.681, 9.77], [0.477, 1.61, 7.884], [4.698, 9.013, 7.289], [1.615, 8.083, 7.076], [2.478, 0.257, 14.106], [10.24, 5.726, 9.383], [4.222, 6.594, 6.57], [9.052, 4.684, 12.8], [7.672, 3.85, 10.719], [10.227, 4.294, 7.226], [6.672, 10.283, 8.604], [4.363, 8.782, 11.076], [7.952, 0.783, 14.667], [5.058, 1.201, 6.224], [8.413, 2.193, 12.535], [3.952, 9.093, 5.826], [10.169, 3.377, 10.874], [4.401, 7.62, 5.289], [2.312, 8.982, 5.867], [0.42, 6.954, 7.004], [5.32, 3.266, 13.642], [8.428, 6.353, 7.502], [4.194, 3.259, 9.697], [5.656, 6.439, 7.312], [-0.135, 8.333, 11.101], [4.059, 3.789, 8.165], [7.857, 0.767, 13.004], [3.39, 2.26, 10.644], [7.105, 3.231, 9.351], [4.502, 2.638, 5.773], [7.608, 0.792, 7.705], [0.862, 3.185, 7.701], [8.03, 2.126, 8.576], [6.849, 7.15, 11.228], [7.43, 6.713, 16.937], [0.546, 4.573, 10.222], [9.959, 5.845, 7.743], [2.048, 3.235, 6.601], [10.002, 0.082, 9.736], [10.395, 0.1, 8.138], [6.904, 7.004, 9.597], [1.39, 3.783, 9.128], [3.802, 5.15, 5.969], [3.705, 7.319, 10.908], [1.852, 8.154, 13.219], [8.996, 0.065, 7.276], [3.573, 5.467, 12.857], [4.274, 5.875, 11.429], [0.916, 9.347, 7.877], [8.827, 3.487, 11.733], [5.692, 2.587, 9.736], [5.895, 8.524, 11.584], [6.688, 1.162, 6.389], [1.359, 5.219, 11.477], [2.917, 7.122, 7.485], [5.833, 5.991, 11.785], [3.714, 2.585, 20.104], [1.599, 8.3, 17.493], [0.934, 0.669, 19.834], [6.316, 0.031, 24.433], [7.745, 0.859, 18.739], [6.166, 8.188, 20.399], [8.246, 5.807, 22.793], [0.14, 5.846, 19.463], [8.937, 9.799, 19.644], [9.51, 3.767, 22.051], [3.398, 0.033, 20.369], [0.46, 4.316, 18.13], [3.657, -0.136, 16.13], [7.212, 2.086, 17.071], [2.588, 1.471, 18.791], [1.946, 7.104, 19.114], [-0.292, 2.152, 21.024], [4.843, 5.607, 23.302], [8.75, 7.392, 20.639], [5.172, 2.001, 21.44], [0.473, 2.543, 17.159], [3.156, 9.199, 23.261], [5.092, 9.756, 19.504], [9.931, 5.749, 21.456], [7.182, 7.385, 22.086], [1.071, 3.248, 19.759], [7.027, 6.067, 19.28], [1.779, 5.68, 17.312], [6.228, 4.609, 24.276], [-0.065, 8.359, 14.809], [-0.052, 7.308, 22.556], [5.076, 9.65, 23.242], [9.216, 2.279, 16.216], [4.204, 0.387, 17.987], [6.99, 2.474, 22.343], [5.703, 5.893, 21.544], [9.268, 0.467, 17.297], [6.747, 9.522, 18.248], [1.568, 2.27, 22.177], [4.093, 8.06, 18.752], [2.32, 0.342, 22.005], [5.641, 7.678, 23.413], [1.135, 5.691, 13.976], [7.901, 7.91, 18.735], [3.096, 7.368, 20.918], [5.961, 0.063, 21.625], [4.202, 3.894, 22.279], [6.038, 1.337, 19.633], [3.089, 6.339, 23.804], [2.534, 3.916, 21.175], [1.836, 0.366, 17.14], [9.261, 9.68, 15.578], [8.124, 9.065, 22.704], [9.468, 0.599, 22.148], [5.403, 3.897, 16.122], [8.48, 2.194, 24.382], [6.228, 0.58, 12.901], [1.416, 5.433, 21.77], [4.036, 1.085, 22.829], [0.316, 9.714, 18.332], [-0.124, 0.847, 15.092], [7.758, 0.723, 23.263], [0.677, 8.45, 19.887], [9.774, 9.095, 21.47], [7.882, 3.85, 23.478], [8.835, 2.268, 19.602], [3.82, 8.562, 15.248], [5.627, -0.019, 15.563], [2.039, 7.466, 22.56], [1.034, 9.397, 22.309], [4.962, 6.502, 19.754], [6.03, 1.996, 15.294], [3.52, 4.758, 17.299], [3.959, 1.763, 15.321], [7.77, 3.57, 15.021], [5.013, 5.468, 17.986], [2.891, 3.1, 17.495], [5.661, 8.956, 14.048], [7.038, 4.566, 17.689], [1.618, 2.152, 15.273], [9.15, 4.231, 17.355], [5.01, 4.841, 14.609], [7.66, 8.443, 14.918], [1.052, -0.039, 11.954], [8.853, 6.021, 14.845], [3.484, 5.394, 15.465], [1.94, 7.3, 15.427], [2.266, 3.27, 13.304], [9.374, 8.505, 17.374], [3.911, 1.775, 12.674], [3.106, 5.268, 19.49], [6.159, 6.373, 14.632], [10.186, 7.148, 12.868]]}, "notes_on_the_results": {"known_limit": "Where our DFT code holds a lanthanide's 4f shell in the core, it uses pslibrary's PAW files with an added f projector. That projector was set by agreement with VASP, so a repeat in VASP isn't wholly independent. "}, "run_times": ["melt and quench of 2 cells with the learned potential PET-MAD, 64 runs (165 atoms): 2,053 to 5,616 s each on 4 vCPUs (AMD EPYC, Intel Xeon).", "r²SCAN relaxation in our DFT code, 128 runs (165 atoms): 130 to 933 s each on 16 vCPUs (AMD EPYC, Intel Xeon).", "HSE06 single point in our DFT code, 4 runs (165 atoms): 661 to 766 s each on 16 vCPUs (AMD EPYC)."]}